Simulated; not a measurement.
{"formula": "SrAg2CrF8", "space_group": "P2/m", "property": "phonon spectrum", "method": {"name": "harmonic phonons by finite displacements in r²SCAN+U", "program": "Our DFT code for the forces and phonopy 4.13 for the interpolation, with our own scripts for the force constants and sums", "known_error": "In our tests of r²SCAN, 11 of 136 crystals with a measured structure had an imaginary mode, and in 7 crystals whose lowest mode was at 20i to 73i cm⁻¹, VASP's lay within 9 cm⁻¹ of it."}, "notes": ["The force constants are from frozen waves at 8 distinct wavevectors, on a superlattice that is at least 8 Å across. The softest waves were calculated again with more k-points.", "The electrons are smeared by 0.15 eV, which weakens any anomaly that comes from the Fermi surface.", "The zone's boundary is listed only where a wave doubles the cell.", "The forces are those of its calculated ferrimagnetic order at 0 K.", "r²SCAN can invent an imaginary mode in a magnetic metal: in our test it gave a stable ferromagnet (hcp Co) a large one, in two programs.", "The k-points can move a metal's low modes far: in our tests a denser mesh raised one by half in one metal, and made a large imaginary one real in another.", "The dispersion's lines are in the reciprocal axes of the conventional cell, and run from Γ up to the wave that doubles the primitive cell. A point with * is interpolated, which is least sure for the lowest branches, and can make a real mode imaginary. On a superlattice under 10 Å across, a low mode with * can be off by half or more, as one was in our test of HfVGe.", "A negative frequency is an imaginary one.", "Wavevectors q are in the reciprocal axes of the conventional cell.", "The remaining notes are on the crystal's structure and ground state.", "r²SCAN+U can choose the wrong magnetic order, or give one to a crystal that really has none."], "caution": "Some of these results are doubtful; see the notes after them.", "structure": {"cell": {"a": 4.473, "b": 7.099, "c": 5.353, "beta": 96.65}, "sites": [["Ag", "2i", 0, 0.2603, 0], ["Sr", "1g", 0.5, 0, 0.5], ["Cr", "1h", 0.5, 0.5, 0.5], ["F", "2m", 0.0156, 0, 0.2425], ["F", "2n", 0.1297, 0.5, 0.2826], ["F", "4o", 0.3945, 0.2987, 0.7114]], "relaxed_in": "r²SCAN+U (U = 1 eV on Cr)", "starting_structure": "a calculated one from the Alexandria database"}, "values": {"has_imaginary_modes": true, "most_imaginary_frequency_cm-1": -32, "most_imaginary_at": "q = (0, 1/2, 0)", "highest_frequency_cm-1": 545, "optical_frequencies_at_gamma_cm-1": [20, 37, 77, 95, 96, 101, 115, 133, 134, 158, 163, 169, 199, 204, 217, 221, 226, 227, 259, 278, 283, 291, 315, 320, 320, 346, 371, 419, 421, 456, 470, 501, 519], "frequencies_at_zone_boundary_cm-1": {"q = (0, 1/2, 0)": [-32, 41, 43, 47, 68, 79, 81, 88, 120, 137, 143, 147, 154, 165, 185, 187, 190, 204, 220, 221, 246, 261, 280, 281, 291, 315, 316, 318, 340, 377, 418, 419, 456, 464, 501, 545], "q = (1/2, 0, 0)": [11, 37, 42, 72, 76, 77, 80, 82, 104, 104, 119, 134, 150, 166, 185, 199, 204, 227, 230, 233, 235, 250, 270, 287, 297, 316, 316, 338, 340, 363, 417, 421, 463, 485, 495, 514], "q = (1/2, 1/2, 0)": [15, 50, 63, 70, 71, 79, 84, 105, 107, 130, 144, 147, 152, 160, 177, 201, 202, 204, 207, 234, 251, 254, 271, 299, 302, 304, 314, 316, 350, 369, 419, 423, 459, 485, 487, 528], "q = (1/2, 0, 1/2)": [15, 40, 46, 47, 69, 85, 87, 108, 112, 128, 134, 137, 150, 168, 191, 197, 215, 226, 228, 233, 243, 249, 264, 293, 298, 302, 318, 326, 334, 361, 427, 429, 460, 483, 501, 504], "q = (0, 0, 1/2)": [15, 50, 56, 60, 66, 70, 81, 82, 95, 114, 129, 139, 157, 181, 194, 198, 202, 203, 220, 235, 254, 276, 281, 299, 300, 302, 308, 320, 345, 346, 411, 426, 460, 465, 506, 522], "q = (1/2, 1/2, 1/2)": [26, 43, 57, 89, 91, 98, 110, 115, 118, 119, 119, 138, 153, 168, 178, 201, 202, 220, 229, 239, 246, 257, 283, 283, 301, 309, 309, 311, 327, 374, 425, 429, 458, 483, 502, 513], "q = (0, 1/2, 1/2)": [45, 48, 56, 57, 64, 70, 87, 89, 114, 127, 147, 163, 165, 171, 172, 189, 210, 213, 222, 235, 248, 283, 287, 288, 290, 311, 313, 317, 320, 363, 410, 428, 458, 464, 513, 522]}, "dispersion_cm-1": {"(ζ, 0, 0)": {"ζ = 0": [0, 0, 0, 20, 37, 77, 95, 96, 101, 115, 133, 134, 158, 163, 169, 199, 204, 217, 221, 226, 227, 259, 278, 283, 291, 315, 319, 320, 346, 371, 419, 421, 457, 470, 501, 519], "ζ = 1/4*": [28, 38, 39, 41, 65, 75, 90, 92, 98, 111, 121, 133, 150, 173, 178, 188, 214, 220, 226, 229, 229, 259, 264, 288, 293, 315, 318, 326, 355, 361, 417, 420, 463, 481, 494, 516], "ζ = 1/2": [11, 37, 42, 72, 76, 77, 80, 82, 104, 104, 119, 134, 150, 166, 185, 199, 204, 227, 230, 233, 235, 250, 270, 287, 297, 316, 316, 338, 340, 363, 417, 421, 463, 485, 495, 514]}, "(0, ζ, 0)": {"ζ = 0": [0, 0, 0, 20, 37, 77, 95, 96, 101, 115, 133, 134, 158, 163, 169, 199, 204, 217, 221, 226, 227, 259, 278, 283, 291, 315, 319, 320, 346, 371, 419, 421, 457, 470, 501, 519], "ζ = 1/4*": [-23, 20, 29, 53, 61, 69, 86, 97, 104, 128, 135, 139, 153, 170, 176, 190, 206, 206, 220, 223, 237, 260, 279, 286, 286, 315, 317, 322, 340, 375, 419, 420, 456, 466, 501, 533], "ζ = 1/2": [-32, 41, 43, 47, 68, 79, 81, 88, 120, 137, 143, 147, 154, 165, 185, 187, 190, 204, 220, 221, 246, 261, 280, 281, 291, 315, 316, 318, 340, 377, 418, 419, 456, 464, 501, 545]}, "(0, 0, ζ)": {"ζ = 0": [0, 0, 0, 20, 37, 77, 95, 96, 101, 115, 133, 134, 158, 163, 169, 199, 204, 217, 221, 226, 227, 259, 278, 283, 291, 315, 319, 320, 346, 371, 419, 421, 457, 470, 501, 519], "ζ = 1/4*": [11, 30, 43, 53, 61, 76, 82, 90, 96, 110, 134, 141, 155, 173, 184, 192, 205, 212, 221, 225, 241, 266, 279, 285, 296, 313, 315, 320, 345, 361, 415, 423, 461, 464, 513, 513], "ζ = 1/2": [15, 50, 56, 60, 66, 70, 81, 82, 95, 114, 129, 139, 157, 181, 194, 198, 202, 203, 220, 235, 254, 276, 281, 299, 300, 302, 308, 320, 345, 346, 411, 426, 460, 465, 506, 522]}}, "density_of_states": {"bin_width_cm-1": 40, "percent_of_modes": [3, 12, 11, 9, 9, 11, 7, 12, 5, 2, 6, 4, 6, 1], "percent_imaginary": 0.5}, "mean_frequency_cm-1": null, "zero_point_energy_meV_per_atom": null, "vibrational_entropy_J_per_K_mol_atoms": null, "isochoric_heat_capacity_J_per_K_mol_atoms": null}, "ground_state": {"method": "r²SCAN+U", "program": "our DFT code", "energy_above_hull_meV_per_atom": 48, "magnetic_order": "ferrimagnetic", "kind_of_order_is_decided_in_this_method": false}, "notes_on_the_results": {"notes": ["There are imaginary modes at 1 of the 8 wavevectors that were calculated. The lowest calculated mode is 32i cm⁻¹ at q = (0, 1/2, 0). It has 54% of its kinetic energy on Ag, 28% on Sr and 18% on F. F moves furthest. So the crystal, as calculated, would distort at 0 K, unless zero-point motion prevents it. Heat can make such a structure stable, which harmonic phonons can't show.", "The sums over the modes don't count as values, since they need every mode to be real. With every imaginary mode, which is 0.5% of all, taken as a real one of the same size, the sums over the zone give a mean frequency of 233 cm⁻¹, a zero-point energy of 43.4 meV per atom, and at 298 K an entropy of 29.4 and a heat capacity of 21.9 J/(K·mol of atoms). The lowest gap in the spectrum runs from 377 to 410 cm⁻¹.", "It's calculated as a metal, without LO–TO splitting, so if the real crystal has a gap, the top of each band of modes may be too low.", "The remaining notes are on the crystal's structure and ground state.", "The magnetic order is undecided, since the lowest states are too close to rank with confidence.", "The crystal comes out as a metal with its U, which suits insulators: a U favours moments, and an order of charges or orbitals that would open a gap can be missed."]}, "run_times": {"this_property": ["Our DFT code, r²SCAN+U single point, 140 runs (spin-polarised): from 29 s (12 atoms, 384 k-points) to 9.0 min (24 atoms, 448 k-points) on 16 vCPUs, summing to 6.9 h.", "phonopy, phonon spectrum and thermal properties from given force constants (12 atoms): 2 s on 4 vCPUs (AMD EPYC).", "phonopy, phonon density of states from given force constants (12 atoms): 2 s on 4 vCPUs (AMD EPYC).", "phonopy, phonon dispersion from given force constants (12 atoms): 2 s on 4 vCPUs (AMD EPYC).", "Together these used 110 vCPU-hours."]}}